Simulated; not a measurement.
{"formula": "YAg3Cl6", "space_group": "R-3", "property": "band gap", "method": {"name": "HSE06, without phonons or spin–orbit coupling, but for the values that name the coupling", "program": "dft"}, "notes": ["Coordinates of k are in the reciprocal axes of the conventional cell."], "values": {"band_gap_eV": 4.45, "gap_type": "indirect", "valence_top_at": "zone-boundary point k = (0, 0, 1.5)", "conduction_bottom_at": "Γ", "least_direct_gap_eV": 4.57, "least_direct_gap_at": "Γ", "band_gap_with_spin_orbit_eV": 4.4}, "structure": {"cell": {"a": 6.8, "c": 18.426}, "sites": [["Ag", "3a", 0, 0, 0], ["Ag", "6c", 0, 0, 0.3062], ["Y", "3b", 0, 0, 0.5], ["Cl", "18f", 0.0116, 0.3619, 0.2508]], "relaxed_in": "r²SCAN+rVV10", "starting_structure": "a calculated one from the Materials Project"}, "ground_state": {"method": "r²SCAN+rVV10", "program": "dft", "energy_above_hull_meV_per_atom": 28, "band_gap_eV": 3.41, "magnetic_order": "none"}, "notes_on_the_results": {"notes": ["The gap with spin–orbit coupling is HSE06's, less the 0.05 eV that the coupling takes from the gap in r²SCAN on this structure."], "on_the_method": {"known_error": "In our tests on ten ionic halides to which it gave 4 to 6 eV, HSE06 was 1.1 to 2.6 eV narrower than the measured band gap."}}, "run_times": {"this_property": ["HSE06 single point with band energies (10 atoms, 25 k-points, bands at 4 k-points): 22 s on 16 vCPUs (Intel Xeon).", "r²SCAN single point, 2 runs (10 atoms): 9 s (50 k-points) and 16 s (196 k-points) on 4 vCPUs (Intel Xeon).", "r²SCAN single point with band energies, 3 runs (10 atoms, 50 k-points): from 10 s (bands at 15 k-points) to 18 s (bands at 29 k-points) on 4 vCPUs (Intel Xeon), summing to 42 s.", "r²SCAN+SOC single point with band energies (10 atoms, 50 k-points, with a search for the band edges over many further k-points): 10 s on 16 vCPUs (Intel Xeon).", "Together these used 13 vCPU-minutes.", "Of these, the runs added for a study of the band edges with spin–orbit coupling (methods run: r²SCAN, r²SCAN+SOC) used 7.1 vCPU-minutes.", "A calculation may also rest on runs that weren't added for it."]}}